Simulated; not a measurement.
{"formula": "Ba2LaPaAs4", "space_group": "P2/m", "property": "band gap", "method": {"name": "HSE06, without phonons or spin–orbit coupling, but for the values that name the coupling", "program": "dft", "known_error": "In our three tests on gaps that end in an empty f level, HSE06 without spin–orbit coupling lay 0 to 1.1 eV above the measured optical gap."}, "notes": ["The change that spin–orbit coupling makes to the gap is from HSE06 made self-consistent with it.", "Coordinates of k are in the reciprocal axes of the conventional cell.", "The remaining notes are on the crystal's structure and ground state.", "Few compounds of Pa have been made, so a missing competing phase is likelier than usual."], "structure": {"cell": {"a": 7.604, "b": 4.398, "c": 7.873, "beta": 108.74}, "sites": [["Ba", "1a", 0, 0, 0], ["Ba", "1e", 0.5, 0.5, 0], ["La", "1f", 0, 0.5, 0.5], ["Pa", "1g", 0.5, 0, 0.5], ["As", "2m", 0.2581, 0, 0.7115], ["As", "2n", 0.2804, 0.5, 0.2939]], "relaxed_in": "r²SCAN+rVV10", "starting_structure": "a calculated one from the Alexandria database"}, "values": {"band_gap_eV": 0.47, "gap_type": "indirect", "valence_top_at": "zone-boundary point k = (0.5, 0, −0.5)", "conduction_bottom_at": "Γ", "least_direct_gap_eV": 0.6, "least_direct_gap_at": "Γ", "band_gap_with_spin_orbit_eV": 0.44, "least_direct_gap_with_spin_orbit_eV": 0.5}, "ground_state": {"method": "r²SCAN+rVV10", "program": "dft", "energy_above_hull_meV_per_atom": 4, "band_gap_eV": 0.34, "band_gap_with_spin_orbit_eV": 0.31, "magnetic_order": "none"}, "notes_on_the_results": {"notes": ["The coupling changes the ground state's gap by at most a third, and on average narrows its direct gaps by under a third of the least one, so the bands are taken not to be inverted by it."]}, "run_times": {"this_property": ["HSE06 single point with band energies, 3 runs (8 atoms): from 84 s (45 k-points, bands at 6 k-points) to 2.1 min (30 k-points, bands at 6 k-points) on 16 vCPUs, summing to 5.2 min.", "HSE06+SOC single point with band energies (8 atoms, 45 k-points, bands at 1 k-point): 20 min on 16 vCPUs (Intel Xeon).", "Together these used 6.6 vCPU-hours."]}}